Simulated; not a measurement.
{"formula": "SnSiSe3", "space_group": "P2_1/c", "property": "point defect", "of": {"defect": "Sb on Sn's site"}, "method": {"name": "r²SCAN+rVV10 supercell at one k-point, searched from several starting structures in PBEsol, corrected for its size, and set against HSE06's band edges", "program": "VASP 6.6.1, with our DFT code for the band edges and the permittivity, and pydefect 0.10.1 for the correction"}, "notes": ["Charges from +1 to −1 were calculated, in a supercell of 60 atoms whose images lie 10.9 Å apart. There, at one mean-value k-point, away from Γ, VASP relaxed twelve defect structures with PBEsol, and then, with r²SCAN+rVV10, the best at each charge that the defect held. A relaxation stops, often at its first step in the second functional, once it is predicted to gain under 4 meV more in the first or 8 meV in the second, and that gain is counted. One that runs out of steps may have up to 50 meV left. The size correction (after Kumagai and Oba) uses a static permittivity of 9 to 29 by axis.", "Only the nearest neighbours are listed, so longer bonds may be left out.", "The remaining notes are on the crystal's structure and ground state.", "The gap in r²SCAN+rVV10 is typically 20 to 30% too narrow, by our tests."], "values": {"host_band_gap_eV": 2.21, "stable_charges": [1, -1], "further_charges_may_be_stable": true, "transition_levels": [{"charges": "+1/-1", "above_valence_band_eV": 1.38, "below_conduction_band_eV": 0.83}], "formation_energy_with_fermi_level_at_valence_band_top_eV": {"+1": -0.48, "0": 0.9, "-1": 2.27}, "formation_energy_with_fermi_level_in_mid_gap_eV": 0.62, "growth_for_these_energies": {"favours_the_defect": "most", "chemical_potentials_from_elements_at_0_K_eV": {"Sb": 0.0, "Sn": -0.47}, "in_equilibrium_with": ["the phases into which the crystal would decompose, in its place", "elemental Sb", "solid SnSe from the Materials Project", "solid Sb₂Se₃ from the Materials Project"]}, "capture_of_a_carrier": {"charge_before": -1, "captures": "hole", "zero_phonon_line_eV": 1.37, "relaxation_energy_eV": 0.84, "mean_phonon_energy_meV": 9, "huang_rhys_factor": 90.5, "classical_barrier_to_nonradiative_capture_eV": 0.08, "emission_peak_if_radiative_eV": 0.53, "emission_width_at_300_K_eV": 0.49}}, "structure": {"cell": {"a": 7.502, "b": 10.893, "c": 7.007, "beta": 105.83}, "sites": [["Sn", "4e", 0.1307, 0.0617, 0.2821], ["Si", "4e", 0.3125, 0.7151, 0.4887], ["Se", "4e", 0.0481, 0.6756, 0.9072], ["Se", "4e", 0.23, 0.5156, 0.4224], ["Se", "4e", 0.5102, 0.7237, 0.8065]], "relaxed_in": "r²SCAN+rVV10", "starting_structure": "a calculated one from the Alexandria database"}, "ground_state": {"method": "r²SCAN+rVV10", "program": "our DFT code", "energy_above_hull_meV_per_atom": 10, "magnetic_order": "none"}, "notes_on_the_results": {"notes": ["Aligned by the mean electrostatic potential, HSE06's valence-band top lies 0.17 eV below r²SCAN+rVV10's, and its conduction-band bottom 0.19 eV above r²SCAN+rVV10's, whose gap is 1.84 eV with the supercell's settings. These values leave out spin–orbit coupling, which narrows the ground state's gap by 0.04 eV. Unless it is said below, a deep level stays put while those edges move, so its depth changes by that edge's shift.", "The level (+1/−1) takes more than one electron at once, but there the charge 0 lies 0.01 eV higher, so near that a negative U isn't shown.", "At a charge of +1, it has 5 Se at 2.61 to 3.19 Å, where Sn had 5 Se at 2.74 to 3.28 Å. At a charge of −1, it has 4 Se at 2.66 to 3.32 Å and 1 Sn at 3.15 Å, where Sn had 5 Se at 2.74 to 3.28 Å (of which 2 Se are now 3.73 to 3.77 Å away), and lies 1.2 Å off the site, and one Sn atom has moved 1.2 Å towards the defect's site.", "These energies put the crystal 10 meV per atom above its competing phases of other formulas, which is within the functional's error, so it is taken as level with them, which narrows the chemical potentials' range or fixes them.", "At a charge of −1 the defect can capture a hole from the valence-band top, which frees 1.37 eV. The atoms then move, by 19.4 amu^½ Å in mass-weighted distance, and give 0.84 eV to phonons, so the emission peaks at 0.53 eV. Of that relaxation, 0.11 eV is the correction for the cell's size, mostly for the ions' polarisation beyond it. The motion and its forces are only those within the cell. By the forces that set off that motion, the phonons' mean energy is 9 meV, and so the Huang–Rhys factor is 91. That makes the band 0.21 eV wide at half its height in the cold, and 0.49 eV at 300 K. The two states' parabolas cross 0.08 eV up, which is the classical barrier to capture without light. Any error in HSE06's gap passes into these energies. This capture is at the level (0/−1), 1.37 eV above the valence-band top and 0.84 eV below the conduction-band bottom. That isn't among the levels above, since the state at a charge of 0 misses being stable by 0.01 eV where it comes nearest. In that state, with one unpaired electron and 56% of the atoms' spin on one Sb, it has 5 Se at 2.66 to 3.28 Å, where Sn had 5 Se at 2.74 to 3.28 Å, and lies 0.3 Å off the site. Stiff modes rule the phonons' mean energy, so the Huang–Rhys factor is a lower bound. In our tests in GaN, this method's emission peaks were 0.15 to 0.9 eV too low.", "With the Fermi level less than 0.48 eV above the valence-band top its energy is below zero, so it would form until it had pushed the Fermi level back."], "on_the_method": {"known_error": "Twenty donors' levels were 0.15 eV from measured ones on average, but the seven deeper than 0.1 eV were 0.4 off and the worst 1.4; formation energies were 0.5 eV off for Schottky and Frenkel pairs, nearly all in halides, and a like calculation of neutral oxygen vacancies was 0.8 eV off."}}, "run_times": {"this_property": ["Our DFT code, r²SCAN single point (20 atoms, 20 k-points): 14 s on 4 vCPUs (AMD EPYC).", "Our DFT code, r²SCAN single point (20 atoms, 90 k-points): 15 s on 16 vCPUs (AMD EPYC).", "Our DFT code, r²SCAN single point with band energies, 6 runs (20 atoms): from 10 s (20 k-points, bands at 15 k-points) to 21 s (20 k-points, bands at 62 k-points) on 16 vCPUs, summing to 86 s.", "Our DFT code, r²SCAN single point with band energies (20 atoms, 20 k-points, bands at 4 k-points): 18 s on 4 vCPUs (AMD EPYC).", "Our DFT code, HSE06 single point with band energies (20 atoms, 20 k-points, bands at 4 k-points): 3.2 min on 32 vCPUs (Intel Xeon).", "Our DFT code, r²SCAN DFPT Γ-point phonons, permittivity and Born charges with their ground state (20 atoms, 36 k-points, further k-points of its own for the field's response): 4.3 min on 16 vCPUs (Intel Xeon).", "pydefect, finite-size charge corrections, 12 runs: 2 to 3 s each on 4 vCPUs (AMD EPYC), summing to 26 s.", "Its runs, timed or not, include those on the perfect crystal, and any on an element, but not those behind its hull of competing phases."]}}